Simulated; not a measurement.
{"formula": "Sb2TeS2", "space_group": "R3m", "property": "one free layer's structure and bands, and the energy to peel it off the crystal", "method": {"name": "r²SCAN+rVV10", "program": "dft", "known_error": "In our tests its exfoliation energies lay within the wide scatter of measurements for three crystals and 35% under the one measurement for a fourth, the gaps of 11 monolayers were on average a fifth narrower than tunnelling spectra give on a substrate (which itself narrows them), and the ionisation energies of three dichalcogenides were within 0.15 eV of the usual values on a substrate, so that with the narrow gaps their affinities came out 0.4 to 0.6 eV too large, while wide-gap BN's ionisation energy was 1.5 eV too small."}, "notes": ["A layer's two faces differ, and the crystal's layers all point one way, so the free layer's energy includes that of the field across it, which the crystal lacks.", "Here k is in the reciprocal vectors of the layer's cell.", "The layer is polar, so its ionisation energies and affinities are for its lower face and then its upper one, by the heights in its structure.", "The layer's values leave out spin–orbit coupling, which can narrow a gap by several tenths of an eV, and move its edges, where they have Sb or Te states.", "The shortest contact between the crystal's layers is Te–S.", "The layer was relaxed with about 14 Å of vacuum between its images, keeping its symmetry, and wasn't tested for distortions or unstable vibrations. Its cell is converged to about 0.3% by its stress, with any steps made between relaxations in fixed cells.", "The space group and the ground state are the bulk crystal's, as are the sizes of the errors in the later notes, though their warnings about the method hold for the layer too.", "The remaining notes are on the crystal's structure and ground state.", "Without spin–orbit coupling, a narrow gap in r²SCAN+rVV10 of a compound of Sb, Te, Hg or Tl can be too wide as well as too narrow.", "With spin–orbit coupling a gap in r²SCAN+rVV10 is usually too narrow, so it needn't be nearer the real one than the gap without."], "caution": "Some of these results are doubtful; see the notes after them.", "structure": {"free_layer": {"layer_group_in_its_standard_setting": "p3m1", "cell": {"a": 4.014, "b": 4.014, "gamma": 120.0}, "columns": ["element", "x", "y", "height_Å"], "atoms": [["Sb", 0.3333, 0.6667, -1.981], ["Sb", 0.0, 0.0, 1.516], ["Te", 0.3333, 0.6667, 3.325], ["S", 0.0, 0.0, -3.325], ["S", 0.6667, 0.3333, -0.221]], "relaxed_in": "r²SCAN+rVV10"}, "bulk_crystal": {"cell": {"a": 4.026, "c": 28.718}, "sites": [["Sb", "3a", 0, 0, 0], ["Sb", "3a", 0, 0, 0.2121], ["Te", "3a", 0, 0, 0.3958], ["S", "3a", 0, 0, 0.6048], ["S", "3a", 0, 0, 0.8312]], "relaxed_in": "r²SCAN+rVV10", "starting_structure": "a calculated one from the Alexandria database"}}, "values": {"exfoliation_energy_meV_per_Å2": 21.3, "exfoliation_energy_meV_per_atom": 60, "layer_band_gap_eV": 1.13, "layer_gap_is_direct": false, "layer_least_direct_gap_eV": 1.24, "layer_valence_top_at": "a point near k = (0.23, 0.07)", "layer_conduction_bottom_at": "Γ", "layer_ionisation_energy_eV": [6.03, 5.12], "layer_electron_affinity_eV": [4.91, 3.99], "layer_step_in_vacuum_level_eV": 0.91, "layer_magnetic_order": "none", "layer_thickness_between_outermost_nuclei_Å": 6.65, "layer_strain_when_freed_percent": -0.3, "layer_spacing_in_the_crystal_Å": 9.57, "shortest_contact_between_layers_Å": 3.74}, "ground_state": {"method": "r²SCAN+rVV10", "program": "dft", "energy_above_hull_meV_per_atom": 43, "magnetic_order": "none"}, "notes_on_the_results": {"notes": ["Where the edges lie is less sure than the gap, since other valleys may come close.", "The layer's gap in HSE06 isn't given, since that is set up only for a layer with a gap of its own whose two faces' vacuum levels differ by under 0.5 eV.", "In the DFT code's r²SCAN+rVV10, with no dipole correction, the layer's gap is 0.86 eV with spin–orbit coupling and 1.13 eV without.", "The gap with spin–orbit coupling isn't given as a value, since its run lacks a dipole correction, and the field of so polar a layer's images can change its gap."]}, "run_times": {"this_property": ["r²SCAN+rVV10 single point, 8 runs (5 atoms): from 7 s to 39 s (both of those: 256 k-points) on 4 vCPUs, summing to 2.4 min.", "r²SCAN+rVV10 relaxation in a fixed cell, 3 runs (5 atoms, 64 k-points, cell with vacuum): from 25 s to 49 s (both of those: 3 steps) on 4 vCPUs, summing to 2.0 min.", "r²SCAN+rVV10 single point with band energies, 6 runs (5 atoms, 36 k-points, cell with vacuum): from 13 s (bands at 33 k-points) to 39 s (bands at 78 k-points) on 4 vCPUs, summing to 2.8 min.", "r²SCAN+rVV10+SOC single point with band energies (5 atoms, 25 k-points, bands at 12 k-points, cell with vacuum): 95 s on 4 vCPUs (Intel Xeon).", "r²SCAN+rVV10+SOC single point with band energies (5 atoms, 25 k-points, with a search for the band edges, cell with vacuum): 27 s on 16 vCPUs (AMD EPYC).", "Together these used 42 vCPU-minutes."]}}